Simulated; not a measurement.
{"series": "Guests making the same hops into vacancies of amorphous W₂N, in which only the guest changes", "guest": "Mo", "host": "amorphous W₂N", "what": "One Mo atom on a site of W, hopping into a vacancy of that site's element beside it. A real glass needn't diffuse by vacancies, which can close up, above all when it's warm.", "method": "Plane-wave PAW DFT in our DFT code, in neutral cells at the host's own lattice, with a Gaussian smearing of 0.1 eV and no vibrational terms. r²SCAN relaxed the atoms to about 0.025 eV/Å, and ran climbing-image elastic bands to 0.06, at the one k-point (¼, ¼, ¼) and without the program's default test that a top has only one unstable direction. Its energies are single points with a search for lower electronic states, on a shifted 2×2×2 mesh, with a smooth cutoff centred on 510 eV, and are extrapolated to no smearing. PBEsol and RPBE have the same structures, scaled to the host's volume in that functional, with no relaxation or search of their own, so a very low barrier can come out negative. They start from r²SCAN's state, or for a foreign guest from V to Ni afresh, with a moment on it.", "search": "The learned potential PET-MAD-S 1.6 tried 24 random vacancies, each with up to three of its nearest like atoms. 23 stayed open at both ends of a hop with a barrier, and each took its easiest such hop. r²SCAN ran 12 of them for the host's own atom, and these are among those that it confirmed. So they aren't a fair sample of all its sites, and probably favour that atom over a guest. A guest starts from that atom's band. The potential also relaxed three bowed paths for it, and r²SCAN ran the lowest that went another way, if that was about as low. Other neighbours' hops, and the vacancy's way back round the guest, weren't tried.", "definitions": "The substitution energy is that of exchanging a host atom for the guest, with both elements as reservoirs. It and the binding count from any lower state to which the host relaxed once its atom was put back (host_settled_by_eV). A vacancy's formation energy is against its own element too. The binding is positive where the guest makes the vacancy cheaper to form. The barrier is the path's top over its start. The activation over the host's own atom is the guest's barrier, less that atom's on the same hop and less the binding. An element's reference is its crystal, relaxed in each functional: body-centred cubic Mo; body-centred cubic W. A rate is (kT/h) exp(−barrier/kT), with that prefactor assumed, for a guest that is already at the start. It ignores the hop back, and so is no rate of diffusion. Neighbours lie within 0.45 Å of the sum of the two covalent radii. Charges and volumes are Bader's, and are null where the program warned of unstable basins at or beside the guest, and for Be, whose charges proved erratic. Moments are Hirshfeld's, and in a host that is otherwise no magnet a small one on the cell alone may be an artefact. atoms_near lists those within 3.6 Å of the guest, by their x, y and z from it in Å. band is at the one k-point, and gives each image's distance of the guest from its start in Å, and its energy in eV. Of the other bands, an unfinished one was usually stopped as too high, so its top is no saddle, and one to no well ends under 0.05 eV below its top. band's_warnings are the program's own codes. estimated_change_at_a_relaxed_volume_eV comes from the pressures and the bulk modulus, and isn't included in any value.", "lab_check": "This sort of host hasn't been checked. In metallic glasses, changes between guests in the main method's mean activation over the host's own atom missed those in measured activation energies of diffusion by 105% of their size.", "known_errors": "Sites differ, and one guest's barriers in one host scatter by a median 60% of their mean. A missed path leaves a barrier too high. Twice as many bowed paths from another seed moved 48 barriers by a mean of 0.000 eV (0.0% of their mean size). Going from the one k-point to the mesh moved 1309 barriers of voids and vacancies by a mean of 0.05 eV (5% of their mean size), and a 3×3×3 mesh then moved 16 voids' barriers by a mean of 0.02 eV (1% of their mean size). VASP's r²SCAN, on the same structures, differed from 23 barriers by a mean of 0.005 eV (0.5% of their mean size). The test of a top's order left 13 voids' barriers unchanged, 12 of them in metallic glasses. Three more, in trial cells of nitrides, gave no comparison, as the repeat found a lower start. No larger cell was tried.", "the_host": {"cells": "3 periodic cells with no surface, chosen from four or five for a low energy and no strong Bragg peak, though so small a cell can be partly ordered or demixed. Learned potentials quenched them from the melt (PET-MAD-S 1.6 at about 300 K/ps), with springs to keep hot anions from pairing. The learned PET-MAD-S 1.6 annealed each briefly and kept whichever of 520 or more local disturbances, swaps of unlike atoms among them, lowered it, and r²SCAN relaxed it to about zero stress. Such a glass can still settle further, and a deposited film can be more porous, less pure or crystalline.", "atoms_in_a_cell": {"N": 36, "W": 72}, "in_r²SCAN_without_spin": {"density_g_cm3": 16.05, "one_cell's_rough_bulk_modulus_GPa": 280, "states_at_the_Fermi_level_per_eV_and_atom": 0.44, "mean_Bader_charges_e": {"N": -1.51, "W": 0.76}}}, "over_the_hops": {"on_W_sites": {"substitution_energy_eV": {"count": 4, "mean": {"r²SCAN": -0.17, "PBEsol": -0.14, "RPBE": -0.15}, "r²SCAN's_range": [-0.26, -0.09], "r²SCAN's_standard_error": 0.04, "methods'_agreement_beyond_0.05_eV": {"on_each_member's_sign": {"agree": 4, "disagree": 0}, "on_each_pair's_order": {"agree": 4, "disagree": 0, "too_close_to_tell": 2}}}, "binding_to_the_vacancy_eV": {"count": 4, "mean": {"r²SCAN": 0.03, "PBEsol": 0.02, "RPBE": 0.03}, "r²SCAN's_range": [-0.02, 0.09], "r²SCAN's_standard_error": 0.02, "methods'_agreement_beyond_0.05_eV": {"on_each_member's_sign": {"agree": 1, "disagree": 0, "too_close_to_tell": 3}, "on_each_pair's_order": {"agree": 3, "disagree": 0, "too_close_to_tell": 3}}}, "barrier_eV": {"count": 4, "mean": {"r²SCAN": 1.46, "PBEsol": 1.41, "RPBE": 1.38}, "r²SCAN's_range": [0.82, 2.38], "r²SCAN's_standard_error": 0.34, "methods'_agreement_beyond_0.05_eV": {"on_each_member's_sign": {"agree": 4, "disagree": 0}, "on_each_pair's_order": {"agree": 6, "disagree": 0}}}, "activation_over_the_host's_own_atom_eV": {"count": 4, "mean": {"r²SCAN": -0.25, "PBEsol": -0.2, "RPBE": -0.25}, "r²SCAN's_range": [-0.37, -0.09], "r²SCAN's_standard_error": 0.06, "methods'_agreement_beyond_0.05_eV": {"on_each_member's_sign": {"agree": 4, "disagree": 0}, "on_each_pair's_order": {"agree": 5, "disagree": 0, "too_close_to_tell": 1}}}}}, "hops": [{"hop": 1, "cell": 1, "between_sites_of": "W", "barrier_eV": {"r²SCAN": 1.14, "PBEsol": 1.07, "RPBE": 1.12}, "end_over_start_eV": {"r²SCAN": 0.69, "PBEsol": 0.61, "RPBE": 0.67}, "substitution_energy_eV": {"r²SCAN": -0.26, "RPBE": -0.25}, "binding_to_the_vacancy_eV": {"r²SCAN": 0.09, "PBEsol": 0.09, "RPBE": 0.08}, "activation_over_the_host's_own_atom_eV": {"r²SCAN": -0.23, "PBEsol": -0.17, "RPBE": -0.19}, "barrier_of_the_host's_own_atom_eV": {"r²SCAN": 1.27, "PBEsol": 1.15, "RPBE": 1.23}, "vacancy's_formation_energy_with_no_guest_eV": {"r²SCAN": 0.19, "PBEsol": 0.34, "RPBE": 0.08}, "log10_of_the_hop's_rate_per_s": {"100 °C": {"r²SCAN": -2.4, "PBEsol": -1.5, "RPBE": -2.2, "spread": 0.9}, "400 °C": {"r²SCAN": 4.6, "PBEsol": 5.2, "RPBE": 4.8, "spread": 0.6}}, "in_r²SCAN": {"with_no_vacancy": {"distance_from_the_site_Å": 0.0, "neighbours": {"N": {"count": 2, "shortest_Å": 2.14, "mean_Å": 2.2}, "W": {"count": 13, "shortest_Å": 2.55, "mean_Å": 3.01}}, "charge_e": 0.47, "volume_Å³": 14.0, "moment_μB": 0.0}, "at_the_start": {"neighbours": {"N": {"count": 2, "shortest_Å": 2.15, "mean_Å": 2.18}, "W": {"count": 12, "shortest_Å": 2.58, "mean_Å": 3.04}}, "charge_e": 0.49, "volume_Å³": 15.6, "moment_μB": 0.0, "atoms_near": "N -0.58 0.89 1.87; N -0.62 -0.61 -2.02; W -2.04 0.93 -1.27; W 2.54 0.52 -0.53; W 0.90 -1.97 -1.58; W 0.53 2.53 -0.92; W 1.25 1.98 1.58; W 0.26 -0.80 2.75; W -1.41 2.67 1.00; W 1.49 -2.62 1.23; W 0.94 0.47 -3.13; W -2.58 0.22 2.11; N -1.71 -1.55 2.57; W -2.15 -2.05 -1.91; W 3.02 -0.54 1.78"}, "at_the_top": {"neighbours": {"N": {"count": 2, "shortest_Å": 2.23, "mean_Å": 2.24}, "W": {"count": 9, "shortest_Å": 2.65, "mean_Å": 2.95}}, "charge_e": 0.57, "volume_Å³": 16.4, "moment_μB": 0.0, "atoms_near": "N -0.70 -0.34 2.09; N 0.07 0.43 -2.20; W 1.72 -0.77 -1.86; W 1.23 0.52 2.34; W -1.20 2.01 -1.43; N 0.18 2.23 1.77; W -1.40 -1.07 -2.25; N -1.61 -2.27 -0.71; W 0.42 -2.77 -0.72; W -1.78 1.43 1.80; W 2.38 -1.51 1.00; W 0.13 -2.32 2.51; W 3.05 1.42 -0.62"}, "moving_most_across_the_top": "the guest", "at_the_end": {"neighbours": {"N": {"count": 2, "shortest_Å": 2.04, "mean_Å": 2.07}, "W": {"count": 8, "shortest_Å": 2.69, "mean_Å": 2.86}}, "charge_e": 0.66, "volume_Å³": 16.0, "moment_μB": 0.0}, "jump_Å": 2.06, "neighbours_left_behind": 8, "other_atoms_that_moved_over_1_Å": [], "band": [[0.0, 0.0], [0.5, 0.58], [0.9, 0.8], [1.4, 1.09], [1.8, 0.67], [1.9, 0.64], [2.1, 0.63]], "band's_warnings": ["neb_end_point"], "moved_with_spin": false, "rise_in_the_cell's_pressure_from_start_to_top_GPa": -0.51, "estimated_change_at_a_relaxed_volume_eV": {"barrier": -0.04}}}, {"hop": 2, "cell": 1, "between_sites_of": "W", "barrier_eV": {"r²SCAN": 1.5, "PBEsol": 1.37, "RPBE": 1.37}, "end_over_start_eV": {"r²SCAN": 1.15, "PBEsol": 0.97, "RPBE": 1.06}, "substitution_energy_eV": {"r²SCAN": -0.09, "PBEsol": -0.09, "RPBE": -0.09}, "binding_to_the_vacancy_eV": {"r²SCAN": 0.03, "PBEsol": 0.03, "RPBE": 0.03}, "activation_over_the_host's_own_atom_eV": {"r²SCAN": -0.31, "PBEsol": -0.26, "RPBE": -0.27}, "barrier_of_the_host's_own_atom_eV": {"r²SCAN": 1.78, "PBEsol": 1.6, "RPBE": 1.62}, "vacancy's_formation_energy_with_no_guest_eV": {"r²SCAN": 1.09, "PBEsol": 1.42, "RPBE": 1.06}, "log10_of_the_hop's_rate_per_s": {"100 °C": {"r²SCAN": -7.4, "PBEsol": -5.7, "RPBE": -5.7, "spread": 1.7}, "400 °C": {"r²SCAN": 1.9, "PBEsol": 2.9, "RPBE": 2.9, "spread": 1.0}}, "in_r²SCAN": {"with_no_vacancy": {"distance_from_the_site_Å": 0.0, "neighbours": {"W": {"count": 12, "shortest_Å": 2.59, "mean_Å": 2.9}}, "charge_e": 0.19, "volume_Å³": 15.3, "moment_μB": 0.0}, "at_the_start": {"neighbours": {"W": {"count": 11, "shortest_Å": 2.5, "mean_Å": 2.91}}, "charge_e": 0.21, "volume_Å³": 16.7, "moment_μB": 0.0, "atoms_near": "W -1.72 1.41 1.14; W 1.98 -1.26 -1.11; W 0.80 1.12 -2.43; W -2.05 -1.57 1.12; W 2.39 0.14 1.50; W 0.74 -2.51 1.48; W -0.42 -0.33 2.96; W 0.19 3.03 -0.33; W -0.32 -2.88 -0.97; W 0.68 2.12 2.15; W -0.75 -0.91 -3.03; N 2.01 2.37 -1.09"}, "at_the_top": {"neighbours": {"N": {"count": 1, "shortest_Å": 2.67, "mean_Å": 2.67}, "W": {"count": 13, "shortest_Å": 2.53, "mean_Å": 3.1}}, "charge_e": 0.34, "volume_Å³": 16.5, "moment_μB": 0.0, "atoms_near": "W 0.64 -1.38 -2.02; W 2.24 0.74 -1.06; W -0.09 1.00 2.39; N -1.23 2.13 -1.03; N -2.84 -0.29 -0.38; W -0.58 -1.78 2.26; W -1.57 -2.51 -0.15; W -2.12 -0.82 -2.12; W -2.68 0.18 1.61; W -0.88 1.28 -2.87; W -1.41 2.81 0.87; W 1.63 2.71 0.96; W 1.07 -3.22 0.22; W 3.25 -1.50 0.09"}, "moving_most_across_the_top": "the guest", "at_the_end": {"neighbours": {"N": {"count": 2, "shortest_Å": 2.12, "mean_Å": 2.19}, "W": {"count": 12, "shortest_Å": 2.61, "mean_Å": 2.99}}, "charge_e": 0.56, "volume_Å³": 15.2, "moment_μB": 0.0}, "jump_Å": 2.47, "neighbours_left_behind": 6, "other_atoms_that_moved_over_1_Å": [], "band": [[0.0, 0.0], [0.5, 0.26], [1.0, 0.81], [1.5, 1.27], [1.9, 1.41], [2.3, 1.2], [2.5, 1.03]], "moved_with_spin": false, "rise_in_the_cell's_pressure_from_start_to_top_GPa": -0.09, "estimated_change_at_a_relaxed_volume_eV": {"barrier": 0.0}}}, {"hop": 3, "cell": 2, "between_sites_of": "W", "barrier_eV": {"r²SCAN": 2.38, "PBEsol": 2.49, "RPBE": 2.23}, "end_over_start_eV": {"r²SCAN": 1.18, "PBEsol": 1.18, "RPBE": 1.28}, "substitution_energy_eV": {"r²SCAN": -0.21, "PBEsol": -0.16, "RPBE": -0.18}, "binding_to_the_vacancy_eV": {"r²SCAN": 0.01, "PBEsol": 0.0, "RPBE": 0.02}, "activation_over_the_host's_own_atom_eV": {"r²SCAN": -0.37, "PBEsol": -0.3, "RPBE": -0.45}, "barrier_of_the_host's_own_atom_eV": {"r²SCAN": 2.74, "PBEsol": 2.79, "RPBE": 2.66}, "vacancy's_formation_energy_with_no_guest_eV": {"PBEsol": 0.62, "RPBE": 0.01}, "log10_of_the_hop's_rate_per_s": {"100 °C": {"r²SCAN": -19.2, "PBEsol": -20.8, "RPBE": -17.2, "spread": 3.6}, "400 °C": {"r²SCAN": -4.7, "PBEsol": -5.5, "RPBE": -3.5, "spread": 2.0}}, "in_r²SCAN": {"with_no_vacancy": {"distance_from_the_site_Å": 0.0, "neighbours": {"N": {"count": 2, "shortest_Å": 2.14, "mean_Å": 2.21}, "W": {"count": 12, "shortest_Å": 2.75, "mean_Å": 3.0}}, "charge_e": 0.53, "volume_Å³": 15.0, "moment_μB": 0.0}, "at_the_start": {"neighbours": {"N": {"count": 2, "shortest_Å": 2.12, "mean_Å": 2.19}, "W": {"count": 11, "shortest_Å": 2.74, "mean_Å": 3.0}}, "charge_e": 0.54, "volume_Å³": 16.0, "moment_μB": 0.0, "atoms_near": "N -0.81 0.34 -1.94; N -0.12 -1.27 1.85; W 1.79 -1.68 1.21; W -0.18 2.50 1.18; W 2.51 -0.69 -1.19; W -1.46 2.13 -1.25; W 2.28 1.16 1.29; W -2.53 0.47 1.34; W -0.02 -1.36 -2.60; W 0.29 0.41 2.94; W 1.50 2.72 -1.07; W -1.91 -2.10 1.71; N 2.02 -2.68 -0.50; W 0.88 1.18 -3.13; N -3.11 1.75 -0.17"}, "at_the_top": {"neighbours": {"N": {"count": 4, "shortest_Å": 2.09, "mean_Å": 2.22}, "W": {"count": 7, "shortest_Å": 2.71, "mean_Å": 2.95}}, "charge_e": 1.08, "volume_Å³": 14.7, "moment_μB": 0.0, "atoms_near": "N -1.46 -1.40 0.52; N 0.90 -0.58 1.87; N 0.29 1.33 -1.69; N -0.65 -1.20 -2.07; W -0.98 -0.87 2.37; W 0.30 -2.56 -1.05; W -1.52 1.73 1.58; W 1.12 -0.24 -2.55; W 2.80 -0.49 1.24; W -0.40 2.95 -0.94; N -3.04 0.67 0.33; W 1.12 1.35 2.84; N 3.09 -1.59 -0.43"}, "moving_most_across_the_top": "the guest", "at_the_end": {"neighbours": {"N": {"count": 5, "shortest_Å": 2.09, "mean_Å": 2.17}, "W": {"count": 9, "shortest_Å": 2.87, "mean_Å": 3.04}}, "charge_e": 1.33, "volume_Å³": 13.6, "moment_μB": 0.0}, "jump_Å": 2.82, "neighbours_left_behind": 8, "other_atoms_that_moved_over_1_Å": [], "band": [[0.0, 0.0], [0.1, 0.55], [0.4, 0.78], [0.2, 0.74], [0.0, 0.13], [0.1, 0.09], [0.8, 1.21], [1.6, 2.34], [1.9, 2.17], [2.1, 2.12], [2.8, 1.17]], "moved_with_spin": false, "rise_in_the_cell's_pressure_from_start_to_top_GPa": 1.23, "estimated_change_at_a_relaxed_volume_eV": {"barrier": 0.01}}}, {"hop": 4, "cell": 3, "between_sites_of": "W", "barrier_eV": {"r²SCAN": 0.82, "PBEsol": 0.7, "RPBE": 0.81}, "end_over_start_eV": {"r²SCAN": 0.4, "PBEsol": 0.35, "RPBE": 0.45}, "substitution_energy_eV": {"r²SCAN": -0.11, "PBEsol": -0.08, "RPBE": -0.09}, "binding_to_the_vacancy_eV": {"r²SCAN": -0.02, "PBEsol": -0.02, "RPBE": -0.01}, "activation_over_the_host's_own_atom_eV": {"r²SCAN": -0.09, "PBEsol": -0.06, "RPBE": -0.07}, "barrier_of_the_host's_own_atom_eV": {"r²SCAN": 0.93, "PBEsol": 0.78, "RPBE": 0.89}, "vacancy's_formation_energy_with_no_guest_eV": {"PBEsol": 1.9, "RPBE": 1.42}, "log10_of_the_hop's_rate_per_s": {"100 °C": {"r²SCAN": 1.8, "PBEsol": 3.5, "RPBE": 2.0, "spread": 1.7}, "400 °C": {"r²SCAN": 7.0, "PBEsol": 7.9, "RPBE": 7.1, "spread": 0.9}}, "in_r²SCAN": {"with_no_vacancy": {"distance_from_the_site_Å": 0.1, "neighbours": {"W": {"count": 12, "shortest_Å": 2.57, "mean_Å": 2.94}}, "charge_e": 0.14, "volume_Å³": 16.2, "moment_μB": 0.0}, "at_the_start": {"neighbours": {"W": {"count": 10, "shortest_Å": 2.58, "mean_Å": 2.9}}, "charge_e": 0.15, "volume_Å³": 17.1, "moment_μB": 0.0}, "at_the_top": {"neighbours": {"N": {"count": 1, "shortest_Å": 2.3, "mean_Å": 2.3}, "W": {"count": 9, "shortest_Å": 2.64, "mean_Å": 2.96}}, "charge_e": 0.42, "volume_Å³": 16.2, "moment_μB": 0.0}, "moving_most_across_the_top": "the guest", "at_the_end": {"neighbours": {"N": {"count": 2, "shortest_Å": 2.05, "mean_Å": 2.06}, "W": {"count": 9, "shortest_Å": 2.61, "mean_Å": 2.96}}, "charge_e": 0.72, "volume_Å³": 15.6, "moment_μB": 0.0}, "jump_Å": 2.26, "neighbours_left_behind": 5, "other_atoms_that_moved_over_1_Å": [], "band": [[0.0, 0.0], [0.3, 0.1], [0.8, 0.34], [0.1, 0.01], [0.3, 0.29], [1.1, 0.79], [1.4, 0.62], [1.7, 0.52], [2.0, 0.23], [2.2, 0.4], [2.3, 0.4]], "band's_warnings": ["neb_end_point"], "moved_with_spin": false, "rise_in_the_cell's_pressure_from_start_to_top_GPa": -0.63, "estimated_change_at_a_relaxed_volume_eV": {"barrier": -0.03}}}], "run_times": ["r²SCAN relaxations and elastic bands in our DFT code, for a hop into a vacancy, 8 runs (107 atoms): 27 to 108 s each on one H200.", "searches for lower electronic states, and single points in r²SCAN, PBEsol and RPBE, in our DFT code, 15 runs (107 to 108 atoms): 32 to 103 s each on one H200.", "a search for paths on the learned potential PET-MAD-S 1.6, 4 runs (107 atoms): 528 to 664 s each on 4 vCPUs (AMD EPYC).", "r²SCAN relaxations in our DFT code, of a guest on the host's site, 4 runs (108 atoms): 117 to 257 s each on 8 vCPUs (AMD EPYC, Intel Xeon).", "r²SCAN relaxation of an element's crystal in our DFT code, 2 runs (1 atoms): 9 s each on 8 vCPUs (AMD EPYC).", "PBEsol relaxation of an element's crystal in our DFT code, 2 runs (1 atoms): 7 s each on 8 vCPUs (AMD EPYC).", "RPBE relaxation of an element's crystal in our DFT code, 2 runs (1 atoms): 6 to 8 s each on 8 vCPUs (AMD EPYC)."]}